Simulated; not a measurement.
{"film": "amorphous In–Ga–Zn oxide (In:Ga:Zn = 1:2:1)", "defect": "an oxygen vacancy", "method": "Plane-wave PAW DFT in VASP 6.6.1, with the potentials In_d, Ga_d_GW, Zn, O and H, at 450 eV, in a periodic amorphous cell of about 72 metal atoms, made self-consistent at the one k-point (¼, ¼, ¼). Each run begins with a rough one in PBEsol, which in a charged cell gives a BRMIX warning, as it starts from neutral atoms. Every run is a single point at a structure that r²SCAN relaxed in our DFT code, in a cell that a learned potential had quenched. A defect's structure is a minimum from a search about one site. It needn't be the lowest there, nor its charge the stable one. The cell has one defect for about 100 O, and a uniform background cancels any charge. Its O are matched to the perfect film's by the least movement, which also names any vacant site, and a distance from the defect is from the nearest of that site and its H. r²SCAN and LAK are meta-GGAs, and HSE06 is a screened hybrid. A shift is a core electron's binding energy, as XPS sees it, less its element's mean in the perfect cell. An initial-state shift has no hole, and is that of the depth of r²SCAN's 1s level, for the metals too. A shift with the hole comes from the cost in total energy of taking an electron from one atom's O 1s, In 3d, Ga 2p or Zn 2p shell and out of the cell, while the valence electrons relax, without spin, and the atoms and the other core electrons are held. That cost less the 1s level's depth is set against its mean over eight O, or two atoms of that metal, drawn at random from the perfect cell, and the difference is added to the initial-state shift. A defect's cell is aligned with the perfect one on the levels of the half of the atoms that lie furthest from the defect. The atoms described are any hydroxyl's O, the nearest metal to any H on metal and, where electrons are trapped, the nearby metal or pair of metals whose spheres gain most s electrons in r²SCAN. Beside an H, those must also match the metals that hold the electrons in our DFT code. If that leaves no O or no metal, the most changed one is added, which is that within 4 Å whose 1s level the defect moves most, up or down. In, Ga and Zn count as bonded to O within 2.65, 2.35 and 2.5 Å, and to H within 2.45, 2.2 and 2.25, and H to O within 1.3.", "film's_making": "The film is modelled by 8 cubic, periodic and stoichiometric cells of 171 atoms, with no surface and no hydrogen of their own. A learned potential cooled each from a melt, at 10 K/ps from 1,900 to 700 K, at no pressure. r²SCAN relaxed the cells to zero pressure, though a cube keeps a shear stress of about 1 GPa, and aged them: it put a vacancy (neutral, and +2) or a proton at each O, or a hydride beside each metal atom, relaxed, undid that and relaxed again, and kept any form that was over 0.04 eV lower with no O–O or metal–metal bond. A wider search can still find lower ones. A sputtered or ALD film isn't made so, and its structure may differ.", "known_errors": "An initial-state shift can have the wrong sign beside a defect: in our first 450 or so defects, r²SCAN's hole added 0.4 to 1.0 eV at a hydroxyl, and took 0.3 to 1.0 eV from a metal with trapped electrons, 0.2 ± 0.1 from a hydride's metal and 0.1 ± 0.2 from an O beside a vacancy. Beside a charged defect that was alone, with no free carriers, the shifts would be roughly 0.2 eV higher for each positive charge and lower for each negative one, which can be 100% of them, and that isn't added. The few drawn atoms leave the zero of the shifts with a hole unsure by about 0.04 eV, or 8% of a shift of 0.5 eV. In five defects' cells, a cutoff of 600 eV or four k-points moved r²SCAN's shifts by at most 0.01 eV, or 2% of their mean size. Between gases, such shifts were within about 5% of those of PySCF with all electrons, though each metal had only two or three gases. No larger cell was tried, and no second code has repeated a film.", "lab_check": "Against hydroxyls' measured O 1s shifts in eight crystalline hydroxides and oxyhydroxides, r²SCAN's were 14% (0.16 eV) off on average, mostly too small, which passes our bar of 25%. LAK's and HSE06's were 12% off. In amorphous InGaZnO₄, ZnGa₂O₄ and ZnAl₂O₄, seven separations of O 1s from a metal's line, less the same in that metal's own oxide, were 92% (0.23 eV) off in r²SCAN, which misses that bar, though the sources themselves scatter by 0.1 to 0.3 eV. The shifts of metal–metal bonds in GaSe and InSe had the right sign and were 33% too small, but are too few for a test. No shift at a vacancy or a hydride was checked.", "series": "XPS shifts: oxygen vacancies in amorphous In–Ga–Zn oxide (In:Ga:Zn = 1:2:1)", "cell": {"name": "cell 8, site 91", "atoms_with_no_defect": "In18 Ga36 Zn18 O99", "side_Å": 12.93, "film's_density_g/cm³": 5.66}, "charge": "+2", "metals_about_the_vacant_site_in_the_perfect_film": "InZn2", "atoms_within_4_Å_of_the_defect_or_described_below,_by_their_numbers_in_this_cell,_xyz_in_Å": "the vacant site: 0.00 0.00 0.00; O 111: 0.26 -1.11 -1.51; Zn 55: -1.49 -0.49 -1.21; In 6: 1.50 -1.32 0.09; Zn 56: -0.87 1.55 1.11; O 74: -2.27 1.06 -0.34; O 133: -0.18 0.40 2.62; O 102: -0.05 -2.39 1.35; O 79: -0.02 3.07 0.35; O 126: 1.82 1.70 -1.88; O 136: 3.22 -0.49 -1.01; O 76: 2.42 -1.52 1.98; Ga 51: 1.26 3.13 -0.93; O 93: -2.96 -0.68 2.01; O 152: -1.48 -0.03 -3.33; In 15: 0.57 -1.72 3.26; O 96: -2.75 -2.00 -1.77; O 154: -2.40 1.86 2.35; Ga 37: -3.58 0.91 1.14; Ga 53: -1.98 0.14 3.38", "about_this_form": ["The film doesn't go back once this defect is undone, so its changes include a lasting rearrangement."], "atoms": [{"line": "O 1s of atom 74", "is": "the most changed O within 4 Å", "neighbours_(and_how_many_O_each_metal_has)": "Zn at 1.94 Å (4 O), Ga at 1.98 Å (5 O), Zn at 2.08 Å (4 O), Ga at 2.15 Å (5 O)", "from_the_defect_Å": 2.52, "in_the_perfect_film": "Ga at 1.89 Å (5 O), Ga at 1.89 Å (5 O), Zn at 1.98 Å (4 O)", "moved_from_there_Å": 0.38, "initial-state_shift_in_r²SCAN_eV": 0.51, "of_which_the_change_from_the_perfect_film_eV": 0.89, "shift_with_the_hole_eV": {"r²SCAN": 0.36, "LAK": 0.36, "HSE06": 0.38}}, {"line": "Zn 2p of atom 56", "is": "the most changed metal within 4 Å", "neighbours": "O at 1.90, 2.00, 2.01 and 2.08 Å; nearest metal Ga at 2.79 Å", "from_the_defect_Å": 2.09, "in_the_perfect_film": "O at 1.91, 1.96, 2.02 and 2.03 Å; nearest metal Ga at 2.89 Å", "moved_from_there_Å": 0.41, "initial-state_shift_in_r²SCAN_eV": 0.86, "of_which_the_change_from_the_perfect_film_eV": 0.86, "shift_with_the_hole_eV": {"r²SCAN": 0.9, "LAK": 0.9, "HSE06": 0.95}}], "other_atoms_within_4_Å": {"columns": "the atom (and its neighbours), its distance from the defect in Å, its initial-state shift in r²SCAN, and the change in that from the perfect film, in eV", "rows": ["O 111 (In2Zn, was In2Ga2) 1.90 -0.12 -0.23", "Zn 55 (4 O) 1.98 0.43 0.52", "In 6 (5 O) 2.00 0.53 0.22", "O 133 (In2GaZn) 2.66 0.57 0.55", "O 102 (In2Ga, was InGaZn) 2.75 -0.16 0.51", "O 79 (Ga2Zn) 3.09 1.12 0.40", "O 126 (InGa2, was Ga2) 3.12 0.36 0.14", "O 136 (In3Ga) 3.41 0.40 0.20", "O 76 (In3Zn) 3.48 0.23 -0.06", "Ga 51 (4 O) 3.50 0.60 0.11", "O 93 (Ga3) 3.64 0.28 0.19", "O 152 (InGa2Zn) 3.65 0.52 -0.07", "In 15 (6 O) 3.73 0.03 0.46", "O 96 (InGaZn2) 3.84 0.55 0.36", "O 154 (InGa2Zn) 3.84 0.49 0.28", "Ga 37 (5 O) 3.86 -0.06 0.32", "Ga 53 (5 O) 3.92 0.20 0.28"]}, "initial-state_shifts_in_r²SCAN_of_the_cell's_98_O": {"mean_change_from_the_perfect_film_of_the_12_within_4_Å_eV": 0.26, "greatest_eV": {"here": 1.12, "at_the_same_sites_in_the_perfect_film": 0.93}, "number_over_+0.8_eV": {"here": 5, "at_the_same_sites_in_the_perfect_film": 1}}, "rough_addition_to_the_shifts_beside_the_defect_if_it_were_alone,_with_no_background_or_free_carriers,_as_a_point_charge_in_the_film's_calculated_static_permittivity_eV": 0.42, "mean_seconds_for_one_hole_on_16_vCPUs,_with_the_last_two_starting_from_r²SCAN's_orbitals": {"the start in PBEsol": 270, "r²SCAN": 452, "LAK": 488, "HSE06": 2481}, "run_times": ["r²SCAN ground state, with core levels and field gradients, in VASP, 2 runs (170 to 171 atoms): 720 to 754 s each on 16 vCPUs (AMD EPYC, Intel Xeon).", "single points with a core hole in r²SCAN, then LAK, then HSE06, in VASP, 2 runs (170 atoms): 3,025 to 4,362 s each on 16 vCPUs (Intel Xeon).", "LAK ground state, with core levels and field gradients, in VASP (170 atoms): 1,060 s on 16 vCPUs (Intel Xeon).", "HSE06 ground state, with core levels and field gradients, in VASP (170 atoms): 3,416 s on 16 vCPUs (AMD EPYC)."]}